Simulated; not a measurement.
{"material": "amorphous Si₇₇B₂₃ oxynitride with 23% N", "family": "silicate glasses and oxynitrides", "design": {"base": "Si", "second": "B", "second_percent": 23, "third": null, "third_percent": 0, "fourth": null, "fourth_percent": 0, "nitrogen": 23}, "nominal_atomic_percent": {"B": 8.55, "N": 14.45, "O": 48.38, "Si": 28.62}, "method": "One cell of this glass, which learned potentials quenched from the melt and DFT then relaxed. One cell's values scatter about the glass's. Springs kept the hot anions from pairing. So fast a quench leaves more disorder than a real glass has, and the composition may really crystallise or unmix. VASP then calculated the cells in r²SCAN+rVV10 at one k-point, without spin. A cell counts as relaxed if no force is over 0.15 eV/Å. A learned potential proposes how the ions follow a strain or a field, and directions in which it slides are pinned. That can leave one cell's modulus a fifth too high. The moduli are Voigt's averages, an upper bound. Neighbours are counted within 1.32 times the cation's usual distance to its three nearest anions, and their means are over the cations. The mean bond length averages each kind of bond's median. The formation energy is from the elements' crystals and molecules, whose runs had their own cutoff and k-meshes, with no correction. The electrons' responses are plain r²SCAN's. The spectrum is of independent electrons on a finer mesh, with the empty bands raised by HSE06's shift. Tauc's line is fitted where α is 30,000 to 200,000 per cm, and no gap is given where it ends well below the cells' lowest transitions. The index is at 633 nm, from ε∞ in a finite field, with that spectrum's dispersion.", "check_against_measurements": {"summary": "Against measurements on dense films and bulk glasses of oxides and oxynitrides, this method's mean error, and its root-mean-square error in a change, were: density 1% low and 5% (45 cases); Young's modulus 18% low and 21% (29 cases); index 1% high and 3% (34 cases); dielectric constant κ 3% low and 37% (76 cases); Tauc gap 13% low and 23% (31 cases, and 1 with no value). Over amorphous materials of all sorts, they were 1% high and 2% for 50 bond lengths, and 1% high and 13% for 53 coordination numbers. No formation energy or thermal conductivity was compared.", "properties": {"density": {"bar": "met", "least_change_taken_as_resolved": "12%"}, "Young's modulus": {"bar": "missed, with an error in a change of 21% (23% among films), against a bar of 11% and 64% for predicting no change", "least_change_taken_as_resolved": "26%"}, "refractive index": {"bar": "missed, with an error in a change of 4.1% among films, against a bar of 3.5% and 19% for predicting no change", "least_change_taken_as_resolved": "7%"}, "dielectric constant κ": {"bar": "missed, with an error in a change of 37% (45% among films), against a bar of 15% and 90% for predicting no change", "least_change_taken_as_resolved": "57%"}, "Tauc gap": {"bar": "missed, with an error in a change of 23%, against a bar of 9% and 39% for predicting no change", "least_change_taken_as_resolved": "26%"}, "mean bond length": {"bar": "missed, with an error in a change of 2.7% among films, against a bar of 2% and 22% for predicting no change", "least_change_taken_as_resolved": "4%"}, "mean coordination number": {"bar": "missed, with an error in a change of 13% (15% among films), against a bar of 10% and 69% for predicting no change", "least_change_taken_as_resolved": "17%"}}}, "caution": "Some of these results are doubtful; see the notes after them.", "atoms_in_the_cell": {"B": 9, "N": 15, "O": 49, "Si": 29}, "density_g_per_cm3": 2.286, "youngs_modulus_gpa": 86.284, "mean_coordination": 3.763, "mean_bond_length_angstrom": 1.605, "formation_energy_ev_per_atom": -2.359, "static_dielectric_constant": 4.579, "refractive_index": 1.573, "tauc_gap_ev": 5.912, "bulk_modulus_gpa": 55.543, "shear_modulus_gpa": 34.761, "electronic_dielectric_constant": 2.438, "hse06_gap_between_levels_at_gamma_ev": 3.606, "failures": [], "structure_from_the_learned_potential": {"cubic_cell_side_angstrom": 11.185, "positions_angstrom": {"B": [[2.9, 9.61, 8.77], [7.338, 4.967, 4.12], [10.359, 5.35, 1.536], [7.687, 8.932, 11.065], [0.512, 5.224, 6.363], [4.106, 1.623, 2.353], [11.009, 7.891, 4.563], [5.954, 3.042, 8.151], [2.984, 5.753, 10.79]], "N": [[3.261, 4.165, 5.02], [4.451, 0.183, 2.062], [5.467, 2.289, 2.163], [9.325, 5.478, 0.529], [2.672, 6.623, 3.451], [4.204, 6.397, 6.186], [6.395, 4.723, 0.609], [1.857, 9.57, 9.76], [7.251, 4.41, 2.822], [1.661, 10.522, 6.32], [7.668, 9.725, 5.813], [11.045, 6.645, 3.893], [3.526, 10.937, 8.359], [2.94, 2.103, 2.886], [0.865, 0.923, 7.942]], "O": [[8.486, 5.475, 4.676], [10.922, 9.447, 8.232], [6.676, 0.285, 3.766], [7.403, 2.7, 7.732], [0.541, 0.94, 10.582], [0.411, 5.013, 7.716], [9.904, 2.188, 8.839], [8.644, 6.121, 9.101], [7.741, 1.507, 10.148], [0.729, 8.874, 4.309], [6.598, 8.89, 3.37], [1.013, 3.236, 9.51], [9.005, 10.093, 3.85], [4.071, 4.986, 10.489], [7.856, 10.096, 10.37], [6.612, 8.82, 0.728], [5.162, 1.905, 8.326], [6.751, 5.948, 7.228], [1.939, 10.82, 1.162], [6.093, 3.925, 9.22], [2.947, 6.56, 0.708], [6.326, 10.775, 7.94], [4.252, 4.514, 2.534], [6.115, 6.49, 9.707], [8.579, 7.944, 10.909], [10.13, 10.826, 6.237], [7.383, 8.309, 8.183], [6.174, 5.063, 4.838], [10.865, 7.303, 9.896], [10.761, 4.64, 5.542], [5.481, 0.171, 10.285], [1.523, 4.391, 3.085], [3.173, 1.799, 6.498], [3.238, 8.442, 8.09], [3.074, 8.525, 5.418], [2.58, 10.532, 3.752], [0.391, 5.975, 1.434], [10.977, 9.687, 10.995], [5.16, 7.058, 2.196], [7.168, 0.35, 1.221], [5.371, 8.777, 6.597], [1.536, 6.029, 5.908], [2.813, 4.061, 7.794], [5.186, 3.801, 6.893], [3.344, 8.816, 1.922], [7.719, 6.871, 2.047], [1.941, 5.64, 9.886], [10.019, 4.651, 2.715], [10.0, 8.202, 5.469]], "Si": [[6.509, 7.925, 2.087], [8.342, 2.169, 8.871], [5.593, 5.377, 6.287], [0.318, 1.818, 9.257], [3.562, 7.232, 2.086], [6.034, 0.715, 2.323], [5.727, 3.94, 2.077], [0.24, 8.821, 9.673], [2.947, 5.882, 5.074], [7.238, 6.735, 8.549], [5.094, 0.345, 8.71], [3.105, 10.392, 2.223], [3.001, 3.672, 3.316], [2.008, 9.635, 4.922], [3.528, 3.382, 6.505], [1.586, 4.543, 8.74], [1.127, 10.652, 11.002], [9.438, 6.679, 10.424], [6.729, 9.406, 7.161], [0.21, 10.663, 7.223], [1.151, 5.964, 2.913], [2.44, 0.56, 7.259], [9.328, 9.686, 5.413], [3.963, 8.048, 6.664], [10.029, 5.319, 4.233], [7.002, 0.199, 10.832], [7.376, 10.075, 4.137], [5.667, 5.025, 10.314], [7.772, 5.343, 1.443]]}}, "structure_relaxed_by_dft": {"cubic_cell_side_angstrom": 11.145, "positions_angstrom": {"B": [[2.888, 9.563, 8.767], [7.309, 4.943, 4.103], [10.33, 5.335, 1.518], [7.671, 8.893, 11.002], [0.5, 5.207, 6.338], [4.085, 1.625, 2.327], [10.966, 7.873, 4.549], [5.929, 3.023, 8.111], [2.972, 5.745, 10.742]], "N": [[3.239, 4.142, 4.989], [4.445, 0.182, 2.04], [5.453, 2.29, 2.154], [9.304, 5.444, 0.507], [2.665, 6.608, 3.436], [4.186, 6.357, 6.182], [6.378, 4.722, 0.595], [1.84, 9.535, 9.752], [7.227, 4.398, 2.803], [1.645, 10.479, 6.308], [7.633, 9.698, 5.793], [10.994, 6.63, 3.882], [3.515, 10.88, 8.34], [2.909, 2.093, 2.828], [0.871, 0.932, 7.925]], "O": [[8.451, 5.455, 4.67], [10.855, 9.433, 8.218], [6.638, 0.308, 3.773], [7.365, 2.678, 7.673], [0.536, 0.939, 10.563], [0.393, 5.018, 7.695], [9.872, 2.173, 8.823], [8.627, 6.057, 9.038], [7.703, 1.509, 10.097], [0.719, 8.862, 4.277], [6.564, 8.877, 3.348], [1.01, 3.242, 9.505], [8.973, 10.06, 3.831], [4.053, 4.971, 10.44], [7.855, 10.067, 10.326], [6.594, 8.783, 0.711], [5.128, 1.894, 8.315], [6.739, 5.914, 7.184], [1.91, 10.776, 1.2], [6.077, 3.916, 9.171], [2.938, 6.547, 0.701], [6.317, 10.732, 7.938], [4.229, 4.504, 2.504], [6.094, 6.481, 9.651], [8.532, 7.887, 10.821], [10.076, 10.82, 6.224], [7.387, 8.274, 8.143], [6.137, 5.022, 4.808], [10.84, 7.267, 9.846], [10.728, 4.601, 5.509], [5.461, 0.156, 10.279], [1.502, 4.379, 3.069], [3.174, 1.776, 6.464], [3.225, 8.378, 8.103], [3.038, 8.462, 5.429], [2.63, 10.483, 3.769], [0.393, 5.983, 1.424], [10.912, 9.646, 10.982], [5.158, 7.022, 2.184], [7.175, 0.346, 1.234], [5.338, 8.747, 6.59], [1.523, 6.014, 5.883], [2.787, 4.042, 7.756], [5.16, 3.774, 6.864], [3.351, 8.784, 1.904], [7.724, 6.854, 2.046], [1.933, 5.648, 9.835], [9.979, 4.639, 2.695], [9.973, 8.186, 5.474]], "Si": [[6.501, 7.896, 2.075], [8.31, 2.167, 8.817], [5.572, 5.343, 6.259], [0.318, 1.824, 9.239], [3.559, 7.2, 2.077], [6.024, 0.724, 2.313], [5.71, 3.938, 2.055], [0.228, 8.795, 9.649], [2.934, 5.864, 5.053], [7.232, 6.7, 8.501], [5.073, 0.335, 8.7], [3.106, 10.351, 2.226], [2.978, 3.65, 3.287], [2.001, 9.593, 4.917], [3.507, 3.362, 6.472], [1.568, 4.537, 8.71], [1.106, 10.611, 10.993], [9.416, 6.63, 10.359], [6.702, 9.371, 7.146], [0.198, 10.644, 7.208], [1.144, 5.953, 2.904], [2.436, 0.55, 7.242], [9.293, 9.665, 5.401], [3.941, 7.998, 6.671], [9.989, 5.295, 4.216], [6.993, 0.204, 10.8], [7.344, 10.054, 4.126], [5.647, 5.018, 10.26], [7.764, 5.322, 1.431]]}}, "notes_on_the_results": {"known_limit": "Over the 6 cells of amorphous Si₇₇B₂₃ oxynitride with 23% N, 9 of the 51 B atoms have only two neighbours. The learned potential's fast quench often leaves such atoms, so boron's coordination here, and the properties that depend on it, needn't be a real glass's."}, "run_times": ["melt and quench on the learned potential PET-MAD-S 1.6 (with VASP's single points, to correct its pressure), 6 runs (97 to 102 atoms): 4,523 to 4,774 s each on 4 vCPUs (AMD EPYC).", "r²SCAN+rVV10 relaxation in VASP, 6 runs (97 to 102 atoms): 222 to 497 s each on 16 vCPUs (AMD EPYC, Intel Xeon).", "r²SCAN response to a field in VASP, 4 runs (97 to 102 atoms): 693 to 1,506 s each on 16 vCPUs (AMD EPYC, Intel Xeon).", "r²SCAN response to a field in VASP (again, by damped steps, as the Born charges had missed their sum rule), 2 runs (97 atoms): 1,088 to 1,661 s each on 16 vCPUs (AMD EPYC).", "r²SCAN+rVV10 force constants in VASP, 4 runs (97 to 102 atoms): 380 to 888 s each on 16 vCPUs (AMD EPYC, Intel Xeon).", "r²SCAN+rVV10 elastic constants in VASP, 6 runs (97 to 102 atoms): 643 to 1,521 s each on 16 vCPUs (AMD EPYC).", "HSE06 levels in VASP, 4 runs (97 to 102 atoms): 83 to 220 s each on 16 vCPUs (AMD EPYC, Intel Xeon).", "r²SCAN optical spectrum in VASP, 4 runs (97 to 102 atoms): 350 to 550 s each on 16 vCPUs (AMD EPYC, Intel Xeon)."]}